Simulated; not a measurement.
{"formula": "Rb2Pu(PO4)2", "space_group": "P-3", "property": "magnetic ground state among collinear orders", "method": {"name": "r²SCAN+U (U = 1 eV on Pu)", "program": "dft", "known_error": "Our tests don't give its error for the magnetic order of a compound of Np or Pu, and it can choose the wrong order, or give one to a crystal that really has none."}, "notes": ["The moments are spins alone, and a site's is that within a sphere whose radius is about 0.4 of its atom's shortest bond.", "The values with spin–orbit coupling rest on a further run, with no atom moved and the spins started along c. All the others leave it out. A small change in an actinide's spin doesn't show that the coupling matters little.", "The moments on plutonium are the spins alone, without the orbital moment, which opposes the spin and is usually as large or larger. The real moments on plutonium, and their order, may be quite different, or they may vanish."], "caution": "Some of these results are doubtful; see the notes after them.", "structure": {"cell": {"a": 5.397, "c": 9.471}, "sites": [["Rb", "2d", "1/3", "2/3", 0.3502], ["Pu", "1a", 0, 0, 0], ["P", "2d", "1/3", "2/3", 0.8044], ["O", "2d", "1/3", "2/3", 0.6447], ["O", "6g", 0.0971, 0.3728, 0.8611]], "relaxed_in": "r²SCAN+U (U = 1 eV on Pu)", "starting_structure": "a guess, made by putting other elements into another crystal's structure, and relaxing or resizing it with learned potentials"}, "values": {"magnetic_order": "ferromagnetic", "kind_of_order_is_decided_in_this_method": false, "net_moment_μB_per_formula_unit": 4.0, "magnetisation_T": 0.2, "site_moments_μB": {"Pu": 3.6}, "with_spin_orbit": {"sizes_of_spin_moments_μB": {"Pu": 3.43}, "net_spin_moment_μB_per_formula_unit": 3.85}, "without_it_on_the_same_k_points": {"sizes_of_spin_moments_μB": {"Pu": 3.6}, "net_spin_moment_μB_per_formula_unit": 4.0}, "list_of_orders": [{"order": "spins opposed in 2/3 of the Pu–Pu pairs at 5.40 Å and all at 9.47 Å", "energy_meV_per_magnetic_atom": -0.1}, {"order": "spins opposed in 2/3 of the Pu–Pu pairs at 5.40 Å and none at 9.47 Å", "energy_meV_per_magnetic_atom": -0.1}, {"order": "spins opposed in none of the Pu–Pu pairs at 5.40 Å and all at 9.47 Å", "energy_meV_per_magnetic_atom": 0.0}, {"order": "parallel spins", "energy_meV_per_magnetic_atom": 0}]}, "ground_state": {"method": "r²SCAN+U", "program": "dft", "energy_above_hull_meV_per_atom": 0}, "notes_on_the_results": {"notes": ["By their coarse meshes of k-points, the list's energies can be several meV off.", "The lowest orders that were compared lie within 1 meV per magnetic atom of each other, so in this method the crystal would order only below about 10 K, if at all, unless other pairs of spins couple more strongly.", "The magnetic order is undecided, since the lowest states are too close to rank with confidence. One of them has opposed spins and no net moment, and the values are for another.", "No state is clearly lower than this one, of those found from four collinear starts. The list's distances and energies, per Pu, are from rougher runs with fewer k-points, on the structure relaxed from parallel spins. With the full k-points, and relaxed only where that promised a gain, the best other state lies 0.2 meV per Pu lower. That is so slight that parallel spins are shown by convention.", "The electrons with a U may settle in several states, and this is the lowest that a search found in this cell."]}}